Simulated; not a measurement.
{"formula": "Sr2HfZrAs4", "space_group": "P2/m", "property": "plasma frequency and Fermi velocity", "method": {"name": "r²SCAN", "program": "The DFT code and BoltzTraP2 26.3.1", "known_error": "In our tests on 28 metals, its plasma frequencies missed the measured ones by 13% in the median and were mostly too high, most of all in the magnets Fe and FeSn, at 1.7 and 2.6 times the measured."}, "notes": ["BoltzTraP2 interpolated the bands from 16490 irreducible k-points. The sums over the Fermi surface are at 300 K, without spin–orbit coupling. The plasma frequency is Drude's, unscreened. All electrons are taken to have one mean free path λ, which isn't calculated. Correlations that make electrons heavier are left out."], "values": {"plasma_frequency_eV": 1.63, "rms_fermi_velocity_1e5_m_per_s": 4.93, "resistivity_times_mean_free_path_1e-16_ohm_m2": 94.9, "lowest_plasma_frequency_eV": 1.41, "highest_plasma_frequency_eV": 1.8, "resistivity_times_mean_free_path_along_best_axis_1e-16_ohm_m2": 79.7, "resistivity_times_mean_free_path_along_worst_axis_1e-16_ohm_m2": 118}, "structure": {"cell": {"a": 6.98, "b": 4.029, "c": 7.429, "beta": 108.24}, "sites": [["Sr", "1a", 0, 0, 0], ["Sr", "1e", 0.5, 0.5, 0], ["Hf", "1f", 0, 0.5, 0.5], ["Zr", "1g", 0.5, 0, 0.5], ["As", "2m", 0.2351, 0, 0.7111], ["As", "2n", 0.2606, 0.5, 0.2878]], "relaxed_in": "r²SCAN", "starting_structure": "a calculated one from the Alexandria database"}, "ground_state": {"method": "r²SCAN", "program": "dft", "energy_above_hull_meV_per_atom": 0, "magnetic_order": "none"}, "notes_on_the_results": {"notes": ["The plasma frequency is 1.80 eV at 5° from a, 1.66 along b and 1.41 at 5° from the normal to the ab plane, with a root mean square of 1.63. On their own k-mesh, these sums have 0.10 states per eV and atom at the Fermi level.", "The resistivity times λ is 79.7 × 10⁻¹⁶ Ω m² at 7° from a, 94.4 along b and 118 at 7° from the normal to the ab plane, with a harmonic mean of 94.9."]}, "run_times": {"this_property": ["r²SCAN single point with band energies, 19 runs (8 atoms, 240 k-points): from 9 s (bands at 113 k-points) to 47 s (bands at 2,356 k-points) on 16 vCPUs (AMD EPYC), summing to 9.9 min.", "BoltzTraP2, band interpolation and Boltzmann transport, 4 runs (8 atoms, 5 bands): from 3 s (288 irreducible k-points) to 20 s (2,049 irreducible k-points) on 4 vCPUs (AMD EPYC), summing to 31 s.", "BoltzTraP2, band interpolation and Boltzmann transport, 2 runs (8 atoms, 5 bands): 2.6 min (5,928 irreducible k-points) and 18 min (16,490 irreducible k-points) on 32 vCPUs (AMD EPYC).", "Together these used 14 vCPU-hours."]}}